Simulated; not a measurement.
{"formula": "CaRuO4", "space_group": "P-1", "property": "electronic permittivity and Born charges", "method": {"name": "HSE06 perturbation theory, with the ions held, on the structure from r²SCAN, in its magnetic order", "program": "dft", "known_error": "In our tests of HSE06 on 15 magnetic insulators, beside four in which it gave no value or didn't finish, the electronic permittivity was typically 6% from the measured one, and no crystal's mean error was much over 10%, except in two compounds of Eu, whose values were 20 and 51% too high, but no tested crystal had a moment on a 4d or 5d metal."}, "notes": ["The indices and the reflectance, at normal incidence, hold well below the gap and above the vibrations, and the polarisability is by Clausius and Mossotti's relation. A single permittivity is a mean over directions, and the single index and the reflectance follow from the mean electronic permittivity. The principal indices are listed lowest first, and the birefringence is their spread.", "Tensors have x along a and y in the plane of a and b, and a Born tensor is that of the atom at its site's listed position, with a row for each direction of the field. An element's sites are numbered in the structure's order.", "The structure's stability wasn't tested in HSE06.", "The remaining notes are on the crystal's structure and ground state.", "r²SCAN can choose the wrong magnetic order, or give one to a crystal that really has none."], "caution": "Some of these results are doubtful; see the notes after them.", "structure": {"cell": {"a": 5.057, "b": 5.333, "c": 6.475, "alpha": 111.15, "beta": 107, "gamma": 93.1}, "sites": [["Ca", "2i", 0.1125, 0.352, 0.2359], ["Ru", "2i", 0.3864, 0.1353, 0.7136], ["O", "2i", 0.1267, 0.3006, 0.5902], ["O", "2i", 0.2209, 0.058, 0.9002], ["O", "2i", 0.2961, 0.6467, 0.0876], ["O", "2i", 0.452, 0.7981, 0.5565]], "relaxed_in": "r²SCAN", "starting_structure": "a calculated one from the Alexandria database"}, "values": {"electronic_permittivity": 4.4, "refractive_index": 2.1, "principal_refractive_indices": [2.005, 2.053, 2.228], "birefringence": 0.223, "reflectance_below_the_gap": 0.126, "electronic_polarisability_Å3_per_formula_unit": 9.72, "electronic_permittivity_tensor": [[4.68, 0.03, -0.36], [0.03, 4.02, -0.04], [-0.36, -0.04, 4.49]], "born_charges_e": [{"site": "Ca", "mean": 3.0, "tensor": [[3.11, -0.15, -0.02], [0.3, 3.19, -0.11], [-0.06, -0.07, 2.72]]}, {"site": "Ru", "mean": 4.41, "tensor": [[4.92, 0.36, -0.67], [-0.4, 3.5, 0], [-0.63, -0.07, 4.81]]}, {"site": "O1", "mean": -1.85, "tensor": [[-2.02, 0.9, -0.53], [1.02, -2.0, 0.46], [-0.44, 0.58, -1.51]]}, {"site": "O2", "mean": -2.0, "tensor": [[-2.34, -0.93, 0.95], [-0.79, -1.55, 0.53], [1.17, 0.64, -2.1]]}, {"site": "O3", "mean": -1.69, "tensor": [[-1.91, -0.7, -0.73], [-0.63, -1.27, -0.54], [-0.9, -0.45, -1.9]]}, {"site": "O4", "mean": -1.88, "tensor": [[-1.75, 0.52, 0.99], [0.5, -1.87, -0.34], [0.86, -0.62, -2.01]]}]}, "ground_state": {"method": "r²SCAN", "program": "dft", "energy_above_hull_meV_per_atom": 14, "magnetic_order": "antiferromagnetic"}, "notes_on_the_results": {"notes": ["Where the gap without exact exchange is narrow or closed, as it is here, HSE06's electronic permittivity can be far off.", "The remaining notes are on the crystal's structure and ground state.", "The crystal's relaxation began in space group I4_1/a with 12 atoms in the primitive cell, and didn't keep that symmetry.", "Another structure of this formula, one from OQMD in space group Pbcn, lies 10 meV per atom below the crystal.", "Without a U, the gap in r²SCAN of a compound with moments on an open d shell can be several times too narrow.", "The ground state leaves out spin–orbit coupling, which is strong on Ru, and can change or remove the moments, and with them the order and any gap."]}, "run_times": {"this_property": ["HSE06 single point (24 atoms, 30 k-points, spin-polarised): 57 s on 16 vCPUs (AMD EPYC).", "HSE06 DFPT permittivity and Born charges with their ground state (24 atoms, 30 k-points, spin-polarised): 45 min on 32 vCPUs (Intel Xeon).", "Together these used 24 vCPU-hours."]}}